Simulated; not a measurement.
{"property": "adsorption energy", "adsorbate": "H", "adsorbate_name": "hydrogen atom", "adsorbate_formula": "H", "surface": "bare Ni(111)", "series": ["Adsorption of single atoms on bare Ni(111), changing the element", "Adsorption of H on the close-packed faces of bare metals, changing the metal"], "definition": "The energy of the slab with one adsorbate, less those of the relaxed clean slab and the free adsorbate, so that a negative one means binding. It has no zero-point, thermal or spin–orbit term.", "method": "Plane-wave PAW DFT, with a dipole correction and Gaussian smearing of 0.2 eV, extrapolated to none. r²SCAN+rVV10 relaxed the slabs at a cutoff of 570 eV with a shifted 2×2 mesh, and their energies are single points with a shifted 3×3 mesh. rev-vdW-DF2, vdW-DF2 and RPBE each relaxed the lowest structure and its references again, with no search of its own (so a looser form may be lower in it) and with the slab scaled to its own lattice, at 510 eV (570 for vdW-DF2). The free adsorbate is in a box, at Γ with 0.01 eV of smearing. The DFT code's cutoffs are the middle of a smooth edge, and its single points have its search for lower electronic states. Its runs with the adsorbate are spin-polarised, with a free moment.", "slab": "The slab was cut from the bulk crystal, with 4 atomic layers. The lowest 2 are held at the bulk's places. Its cell has 64 Ni, and one adsorbate on one side, which is 1.20 per nm².", "search": "The learned potential PET-MAD with D3 and another learned potential proposed poses from 128 starts and 8 further moves. DFT took a few steps in 4 trials, and went on to relax 3. The search didn't look for reactions with the surface or for sites beneath it, which may lie lower. Starts were put in contact, so a barrier may lie between the gas and a structure here.", "known_errors": "Against 21 measured energies of atoms, CH₃, CO and NO on late transition metals, most at a higher coverage than ours, r²SCAN+rVV10 failed our check. It missed them by 0.55 eV on average (23% of their mean), always binding too strongly, and changes between like cases by 0.14 eV (38%). The other methods' errors in the energies were 20% in rev-vdW-DF2, 8% in vdW-DF2 and 8% in RPBE. For CO and NO alone r²SCAN+rVV10's error was 51%, and it put CO on another site on 4 of 5 metals where it is measured on top. Against the RPA on its own structures, on Cu, Ru, Mo and TiN, r²SCAN+rVV10 bound molecules more strongly by 0.42 eV on average (44%, in 38 cases), and atoms and radicals by 0.45 eV (12%, in 17). rev-vdW-DF2 did so by 21% and 13%. In 70 random cases, two searches that were at least as thorough as this one differed by over 0.05 eV in five (by up to 1.2 eV, or about 50%), and in a sixth only one of them found a minimum with the molecule whole. So a lower structure is missed in a few per cent or more. In 25 cases, 1.3 to 2 times the area moved the energy by 0.02 eV on average (1%), and 0.19 at most. On ten metallic faces two more held layers moved CO's and O's energies by 0.06 eV on average (2%), and by 0.13 at most.", "adsorption_energy_eV": {"r²SCAN+rVV10": -2.93, "rev-vdW-DF2": -2.97, "vdW-DF2": -2.7, "RPBE": -2.68}, "agreement": "The 4 functionals agree on the sign. They span 0.29 eV, or 10% of r²SCAN+rVV10's value.", "the_same_from_half_of_H2_eV": {"r²SCAN+rVV10": -0.6, "rev-vdW-DF2": -0.54, "vdW-DF2": -0.25, "RPBE": -0.4}, "in_r²SCAN+rVV10": {"geometry": {"about": "A bond here is a distance within 0.4 Å of the sum of two covalent radii, or 0.3 Å with H.", "binding": "It is bonded to 3 Ni of the surface, in a hollow with no atom of the next layer beneath it.", "bonds_to_the_surface": {"adsorbate H to surface Ni": {"ang": [1.69, 1.7, 1.71], "bond_index_ICOBI": [0.21, 0.2, 0.2]}}, "height_of_its_lowest_H_over_the_outermost_Ni_ang": 0.94, "largest_move_in_the_slab_but_for_H_ang": {"Ni": 0.03}, "shortest_distance_to_its_periodic_images_ang": 9.8}, "parts_of_the_energy_eV": {"straining_the_slab": 0.01, "joining_the_two_in_those_shapes": -2.94}, "rVV10's_term_within_the_whole_eV": -0.04, "bader_charges_e": {"net_on_the_adsorbate's_atoms": -0.29, "at_its_closest_bonds_before_and_after": {"surface Ni": [-0.03, 0.04]}}, "work_function_clean_and_covered_eV": [4.99, 5.02], "d_band_centre_of_the_clean_site_from_the_fermi_level_eV": {"Ni": -1.88}, "moments_muB": {"free_adsorbate": 1.0, "clean_slab": 50.65, "slab_with_the_adsorbate": 50.14, "of_which_on_the_adsorbate_by_hirshfeld": -0.01, "sum_of_the_slab's_atoms'_sizes_clean_and_covered": [50.6, 50.2]}, "vibrations": {"about": "Harmonic and unscaled. The slab is fixed. Modes against the surface are rough, and those under 100 cm⁻¹ aren't listed.", "adsorbed_per_cm": [1148, 878, 849], "change_of_zero_point_energy_on_adsorption_eV": 0.18}, "other_relaxed_structures": [{"binding": "It is bonded to 3 Ni of the surface, in a hollow with an atom of the next layer beneath it.", "closest_bonds": ["adsorbate H to surface Ni, 1.69 Å", "adsorbate H to surface Ni, 1.70 Å"], "energy_from_the_same_zero_eV": -2.89}], "structure": {"about": "In Å, from the slab's nearest atom, with z along the outward normal.", "cell_ang": [[9.801, 0.0, 0.0], [-4.901, 8.488, 0.0], [0.0, 0.0, 23.0]], "adsorbate": ["H 1.23 -0.71 0.93"], "nearest_atoms_of_the_slab": ["Ni 0.00 0.00 0.00", "Ni 2.47 0.00 0.00", "Ni 1.24 -2.14 0.00", "Ni -1.23 -2.13 -0.02", "Ni 1.24 2.13 -0.02", "Ni 3.70 -2.14 -0.02", "Ni 0.01 -1.42 -2.01", "Ni 1.23 0.70 -2.01", "Ni 2.45 -1.41 -2.01", "Ni -2.44 -0.01 -0.02", "Ni -1.22 2.12 -0.02", "Ni 3.69 2.12 -0.02", "Ni 0.01 -4.25 -0.02", "Ni 4.92 -0.01 -0.02", "Ni 2.46 -4.25 -0.02"]}}, "as_the_other_functionals_relaxed_it": {"rev-vdW-DF2": {"lattice_longer_by_percent": 0.9, "bond_from_its_H_to_Ni_ang": 1.7}, "vdW-DF2": {"lattice_longer_by_percent": 4.4, "bond_from_its_H_to_Ni_ang": 1.73}, "RPBE": {"lattice_longer_by_percent": 2.5, "bond_from_its_H_to_Ni_ang": 1.72}}, "orbital_levels_from_the_vacuum_eV": {"about": "An empty level within 1.2 eV of the vacuum is left out.", "r²SCAN+rVV10": {"free_adsorbate": {"highest_filled": -7.98}}}, "runs_below": "They are those on the slab with its adsorbate, and any that ran out of memory. The references' had like inputs, and are left out with their warnings. The first steps were stopped after six on purpose, which the DFT code can call a failure.", "run_times": ["relaxations with a learned potential, and not DFT (65 atoms): 4 s on one shared H100.", "search for poses with the learned potential PET-MAD-S 1.6.0 and D3 (65 atoms): 346 s on 16 vCPUs (AMD EPYC).", "r²SCAN+rVV10 first steps from several poses in the DFT code (65 atoms): 684 s on 8 vCPUs (AMD EPYC).", "r²SCAN+rVV10 relaxation (65 atoms): 208 s on 8 vCPUs (AMD EPYC).", "r²SCAN+rVV10 forces at displaced structures, for vibrations, in the DFT code (65 atoms): 655 s on 8 vCPUs (AMD EPYC).", "r²SCAN+rVV10 single point, 2 runs (65 atoms): 264 to 497 s each on 16 vCPUs (AMD EPYC).", "rev-vdW-DF2 relaxation (65 atoms): 67 s on 8 vCPUs (AMD EPYC).", "rev-vdW-DF2 single point (65 atoms): 107 s on 16 vCPUs (AMD EPYC).", "vdW-DF2 relaxation (65 atoms): 132 s on 8 vCPUs (AMD EPYC).", "vdW-DF2 single point (65 atoms): 137 s on 16 vCPUs (AMD EPYC).", "RPBE relaxation (65 atoms): 69 s on 8 vCPUs (AMD EPYC).", "RPBE single point (65 atoms): 111 s on 16 vCPUs (AMD EPYC)."]}